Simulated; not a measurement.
{"step": "Ni(PF3)3* → Ni(PF3)2* + PF3*", "face": "NiAl(100)", "about": "Part of a network of reactions for the thermal atomic layer deposition of NiAl on itself. The slab was cut from the crystal at rev-vdW-DF2's lattice (a = 2.881 Å), and is 8.6 Å thick, with its lowest 57% of atoms held and Al outermost. In rev-vdW-DF2 its surface energy is 26% above that of the lowest face that was tried, (110), at chemical potentials midway between those of the film's equilibria with its two neighbouring solids. In rev-vdW-DF2's tests of this slab with Cl, CO and an adatom, a finer k-mesh than the energies' moved an energy of adsorption by up to 0.02 eV (1.4%), a wider cell (where the site was the same) by 0.007 eV (0.4%), and more held layers by 0.03 eV (1.9%), where the percentages are of those energies' mean size.", "method": "Plane-wave PAW DFT in our DFT code. rev-vdW-DF2 made the structures and vibrations, from starts that learned potentials proposed, and r²SCAN+rVV10, optB88-vdW and RPBE are single points on those structures. optB88-vdW is close kin to rev-vdW-DF2, so their agreement shows little, and RPBE has no dispersion, so it binds large fragments too weakly. A star marks what is adsorbed. Each fragment is alone in its cell on a clean face, where a film that grows is crowded and rough. Energies are electronic, with no zero-point energy unless they say so. The slab is Al72Ni54, with its lowest 72 atoms held, in a cell of 1.49 nm² by 27.5 Å, with a dipole correction. Its k-mesh is 2×2 shifted for structures and 3×3 shifted for energies, which are extrapolated from a Gaussian smearing of 0.2 eV. Each energy had a search for lower electronic states. rev-vdW-DF2's also tested for a magnet, and the other methods have spin only where it found one. Wavenumbers are with the slab held still, so by the reduced mass the stretch of a bond to one of its atoms is too low, by up to about half where that atom is much the lighter. Reactants and products are each at their lowest found, and apart, from runs that aren't among those timed here. Atoms count as bonded within 1.22 times the sum of their covalent radii plus 0.1 Å, and hollows of different stacking aren't told apart.", "search": "The learned potential PET-MAD began 18 scans and 40 guesses with the bonds half made, and refined the lowest, which it also tried at 24 other places. Another learned potential climbed from 32 copies of the lowest tops. DFT tried 4 of the lowest paths, and a lower one may exist. Moves between sites and conformers are taken to be faster than the step. One calculator jumped between all these structures, which is the likely cause of any warning on its trajectory's energy.", "known_errors": ["Against 15 barriers of small molecules on Ru, Rh, Ir and NiAl, derived from measurements (three are those of functionals that match molecular beams, one of them RPBE), the mean absolute error was 0.41 eV (46% of the mean size) in rev-vdW-DF2, 0.50 (55%) in r²SCAN+rVV10, 0.35 (39%) in optB88-vdW and 0.16 (18%) in RPBE. On average rev-vdW-DF2 put the 7 from the gas 0.56 eV (77%) too low, the 5 splittings on the surface 0.29 eV (31%) too low and the 3 recombinations 0.28 eV (22%) too high. In rev-vdW-DF2, 29 differences between them of over 0.2 eV (0.87 on average) were 58% off, and 86% had the right sign. So rev-vdW-DF2 missed our pass mark (0.2 eV and 25%, with differences under 50% off and 85% right in sign). RPBE met it. Trends between faces are barely tested. No measured case had a halogen, a precursor or a large ligand, or was on Mo or a silicide.", "In all 26 whole reactions that were checked against tabulated enthalpies (of metal halides, carbonyls and RuO₄), all four methods put the way from the gaseous precursor to the film too far uphill, by a mean 1.6 to 1.9 eV a molecule (47% to 57% of the mean size). Their spread doesn't show this error, and how it's shared among the steps is unknown.", "A random 162 steps were searched again on PET-MAD alone, about three times as hard and from another seed. In rev-vdW-DF2 its top was over 0.1 eV lower (about 14% of a typical barrier) in 24, and that much higher in 11. Only 10 of the lower ones were converged saddles that lead to the products, and those were at most 0.5 eV lower.", "As a test of the program alone, VASP made r²SCAN+rVV10 single points on the same structures for 1099 steps of smaller fragments without spin. Its barriers differed from our DFT code's by a mean 0.004 eV (0.6% of their mean size), and by at most 0.03."], "outcome": "On the lowest proposed path DFT couldn't converge this step's saddle, so the barrier is only an estimate, which may be too high or too low. The top is no stationary point: DFT relaxed it with its reacting coordinates held where PET-MAD's path was highest, and with springs on any other bond within the adsorbate that was about to part. Its distances from the slab were held too, as a first relaxation slid away from that point or was otherwise unsound. ", "reaction_energy_eV": {"rev-vdW-DF2": -2.35, "r²SCAN+rVV10": -2.38, "optB88-vdW": -2.33, "RPBE": -2.28, "range": "0.10 eV, 4% of their mean size (0.05 eV without RPBE)", "signs": "agree"}, "in_rev-vdW-DF2": {"apart": {"Ni(PF3)3*": "Ni to 2 Al; F to 1 Al (×2)", "Ni(PF3)2*": "Ni to 4 Al and 1 Ni", "PF3*": "P to 4 Al; F to 1 Al (×2)"}, "at_the_top": {"bonds_to_the_slab_Å": {"Ni1–Al(s)": [2.39, 2.61, 2.83], "F4–Al(s)": [1.92], "F13–Al(s)": [1.97]}, "own_bonds_Å": {"Ni1–P3": 2.78, "F2–P3": 1.61, "P3–F4": 1.83, "P3–F5": 1.6, "Ni1–P7": 2.07, "F6–P7": 1.59, "P7–F8": 1.59, "P7–F9": 1.6, "Ni1–P11": 2.03, "F10–P11": 1.58, "P11–F12": 1.59, "P11–F13": 1.75}, "bader_charge_e": -1.84, "bader_charges_e": {"Ni1": -0.84, "F2": -0.82, "P3": 2.02, "F4": -0.86, "F5": -0.78, "F6": -0.81, "P7": 2.29, "F8": -0.8, "F9": -0.82, "F10": -0.79, "P11": 2.06, "F12": -0.79, "F13": -0.89}, "work_function_eV": {"clean": 4.24, "with_it": 4.42}, "largest_move_of_a_slab_atom_Å": 0.16, "wavenumbers_cm-1": "108i 55i 12 25 30 40 49 71 80 82 87 98 118 121 123 172 178 201 228 246 289 296 298 327 338 340 343 352 423 425 485 507 724 728 765 784 791 803 833"}}, "notes": ["Whatever has over nine atoms other than H is in a wider cell than the rest. Each energy is taken against its own cell's clean slab."], "run_times": ["a search for a fragment's poses with the learned potential PET-MAD (139 atoms): 1,449 s on 16 vCPUs (AMD EPYC).", "a search for a step's saddles with the learned potential PET-MAD (139 atoms): 4,981 s on 16 vCPUs (AMD EPYC).", "rev-vdW-DF2 search for a saddle and its ends in our DFT code, with the learned potential PET-MAD choosing the steps, 3 runs (139 atoms): 355 to 14,378 s each on 16 vCPUs (AMD EPYC, Intel Xeon).", "rev-vdW-DF2 relaxation of a slab in our DFT code (126 atoms): 69 s on 16 vCPUs (Intel Xeon).", "rev-vdW-DF2 single point on a slab in our DFT code, with a search for lower electronic states, 3 runs (126 to 139 atoms): 41 to 721 s each on 16 vCPUs (AMD EPYC).", "r²SCAN+rVV10 single point on a slab in our DFT code, with a search for lower electronic states, 2 runs (126 to 139 atoms): 267 to 311 s each on 16 vCPUs (AMD EPYC, Intel Xeon).", "optB88-vdW single point on a slab in our DFT code, with a search for lower electronic states, 2 runs (126 to 139 atoms): 126 to 259 s each on 16 vCPUs (AMD EPYC, Intel Xeon).", "RPBE single point on a slab in our DFT code, with a search for lower electronic states, 2 runs (126 to 139 atoms): 60 to 196 s each on 16 vCPUs (AMD EPYC, Intel Xeon).", "searches for saddles and their ends with a learned potential, and not DFT (139 atoms): 55 s on one shared H100.", "rev-vdW-DF2 relaxation of a held top in our DFT code, with the learned potential PET-MAD choosing the steps (139 atoms): 152 s on 16 vCPUs (AMD EPYC).", "rev-vdW-DF2 force constants of an adsorbate by finite differences in our DFT code, 3 runs (139 atoms): 603 to 924 s each on 16 vCPUs (AMD EPYC, Intel Xeon)."]}